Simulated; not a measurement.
{"formula": "EuPO4", "space_group": "P2_1/c", "property": "Mössbauer parameters", "of": {"nucleus": "151Eu"}, "method": {"name": "r²SCAN", "program": "dft", "known_error": "In our tests its isomer shifts missed 26 measured ones by 1.3 mm/s on average, of a range of 14."}, "notes": ["The parameters are for atoms at rest. Velocities are for the γ ray of 21.54 keV. The coupling is eQVzz, for the ground level's tabulated quadrupole moment Q of +903 mb (Stone, IAEA, INDC(NDS)-0833, 2021).", "The isomer shift is against EuF₃, from the density at the nucleus by a straight line that is fitted to the measured shifts of 26 sites. It spreads the shifts of Eu(II) about half as widely again as they are measured. For Eu(III) it has held only in oxides and a fluoride. Beside Cl and Br, r²SCAN left that ion partly divalent, and its shift 4 mm/s too low. We haven't compared this nucleus's calculated couplings with measured ones.", "Spin–orbit coupling is left out, which can move the gradients at and beside Eu. In our tests it moved some heavy elements' by next to nothing, and Bi's in Bi₂Se₃ by over half.", "The gradients are those of the magnetic state, whose order, uneven filling of the orbitals or slight distortion can give a site a gradient or an asymmetry that the structure's symmetry forbids.", "The remaining notes are on the crystal's structure and ground state.", "r²SCAN puts Eu's filled 4f levels too high, which narrows the gap of a compound of divalent Eu or closes it, and its volume can be 5% too small. It also binds trivalent Eu too weakly, by about 0.6 eV for each Eu atom beyond its usual error, in our test against measurement.", "Beside the open 4f shell of trivalent Ce, Eu or Yb, the gap in r²SCAN usually opens at the 4f levels, and was 4 to 8 times too narrow in our tests on five oxides.", "r²SCAN can choose the wrong magnetic order, or give one to a crystal that really has none."], "caution": "The crystal's structure or ground state is in some doubt; see the notes after the results.", "structure": {"cell": {"a": 6.365, "b": 6.909, "c": 8.056, "beta": 126.37}, "sites": [["Eu", "4e", 0.1841, 0.1581, 0.2788], ["P", "4e", 0.3099, 0.6626, 0.1969], ["O", "4e", 0.1196, 0.6641, 0.6168], ["O", "4e", 0.1882, 0.5052, 0.2502], ["O", "4e", 0.3395, 0.6031, 0.0278], ["O", "4e", 0.409, 0.2122, 0.1217]], "relaxed_in": "r²SCAN", "starting_structure": "a measured one from the Crystallography Open Database"}, "values": {"sites": {"Eu": {"isomer_shift_mm_per_s": 0.4, "quadrupole_coupling_mm_per_s": null}}}, "measured": ["The measured isomer shift of its Eu atoms is 0.16 mm/s, against EuF₃, at 77 K, by Mössbauer spectroscopy (quoted by Schauble, 2023)."], "ground_state": {"method": "r²SCAN", "program": "dft", "energy_above_hull_meV_per_atom": 0, "magnetic_order": "ferromagnetic"}, "notes_on_the_results": {"notes": ["At Eu the calculation gives a quadrupole coupling eQVzz of +14.09 mm/s, from Vzz = +11.2 at 72° to its shortest bond (to O) and η = 0.62, with Vzz in 10²¹ V/m².", "No quadrupole coupling is given as a value, since the f shell isn't half full, and this calculation can't be relied on for which of its orbitals are filled.", "No hyperfine field is given, since in our tests at Eu and Gd its contact part was 3 to 8 times the whole measured field.", "The remaining notes are on the crystal's structure and ground state.", "Its Eu has a moment of about 6 μB, which marks it as trivalent, or nearly so. The real trivalent ion has no moment in its ground state, since its orbital moment, which is left out here, cancels its spin. r²SCAN also puts its one empty majority-spin 4f level at or just above the Fermi level, which closes any real gap or makes it far too narrow."]}, "run_times": {"this_property": ["r²SCAN single point with electric field gradients (24 atoms, 144 k-points, spin-polarised): 66 s on 16 vCPUs (AMD EPYC)."]}}